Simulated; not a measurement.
{"formula": "La4Ge2Te", "space_group": "I-42d", "property": "plasma frequency and Fermi velocity", "method": {"name": "r²SCAN", "program": "The DFT code and BoltzTraP2 26.3.1", "known_error": "In our tests on 28 metals, its plasma frequencies missed the measured ones by 13% in the median and were mostly too high, most of all in the magnets Fe and FeSn, at 1.7 and 2.6 times the measured."}, "notes": ["BoltzTraP2 interpolated the bands from 126 irreducible k-points. The sums over the Fermi surface are at 300 K, without spin–orbit coupling. The plasma frequency is Drude's, unscreened. All electrons are taken to have one mean free path λ, which isn't calculated. Correlations that make electrons heavier are left out.", "These are the figures of the magnetic order that is given, and can change much with that order."], "caution": "The crystal's structure or ground state is in some doubt; see the notes after the results.", "values": {"plasma_frequency_eV": 1.66, "rms_fermi_velocity_1e5_m_per_s": 1.9, "resistivity_times_mean_free_path_1e-16_ohm_m2": 37.8, "lowest_plasma_frequency_eV": 1.37, "highest_plasma_frequency_eV": 2.13, "resistivity_times_mean_free_path_along_best_axis_1e-16_ohm_m2": 23.5, "resistivity_times_mean_free_path_along_worst_axis_1e-16_ohm_m2": 54.5, "spin_polarisation_of_current_percent": 36}, "structure": {"cell": {"a": 9.525, "c": 9.422}, "sites": [["La", "16e", 0.0706, 0.1747, 0.319], ["Ge", "8d", 0.3662, 0.25, 0.125], ["Te", "4a", 0, 0, 0]], "relaxed_in": "r²SCAN", "starting_structure": "a calculated one from the Alexandria database"}, "ground_state": {"method": "r²SCAN", "program": "dft", "energy_above_hull_meV_per_atom": 36, "magnetic_order": "ferromagnetic", "kind_of_order_is_decided_in_this_method": false}, "notes_on_the_results": {"notes": ["The plasma frequency is 1.37 eV in the ab plane and 2.13 along c, with a root mean square of 1.66.", "The resistivity times λ is 54.5 × 10⁻¹⁶ Ω m² in the ab plane and 23.5 along c, with a harmonic mean of 37.8.", "The mean plasma frequency is 1.37 eV for the majority spin and 0.94 eV for the minority spin, which add in squares. In these sums the two spins have 0.52 and 0.37 states per eV and atom, with root-mean-square velocities of 2.06 and 1.67 × 10⁵ m/s. With one relaxation time, the current's spin polarisation is 36%, in favour of the majority spin.", "The remaining notes are on the crystal's structure and ground state.", "The magnetic order is undecided, since the lowest states are too close to rank with confidence. DFT often gives a metal weak moments that the real one lacks, so this one's may not be real."]}, "run_times": {"this_property": ["r²SCAN single point with band energies, 5 runs (14 atoms, 6×6×6 k-mesh, spin-polarised): from 55 s (bands at 27 k-points) to 2.9 min (bands at 320 k-points) on 16 vCPUs (AMD EPYC), summing to 9.3 min.", "BoltzTraP2, band interpolation and Boltzmann transport, 3 runs (14 atoms, 13 bands): from 3 s (27 irreducible k-points) to 3 s (126 irreducible k-points) on 4 vCPUs (AMD EPYC), summing to 9 s.", "Together these used 2.5 vCPU-hours."]}}